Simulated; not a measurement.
{"formula": "MgMo6Te6", "space_group": "C2/m", "property": "relaxed structure and formation energy", "method": {"name": "r²SCAN+rVV10", "program": "dft", "known_error": "On layered crystals in our tests, it missed measured formation enthalpies by 0.08 eV per atom and volumes by 1.9% on average. Its competing phases and elements may have used any of our builds. Put on one zero, their energies agreed within 0.13 meV per atom in nine of ten, but about one magnetic run in fifty ended in another state."}, "notes": ["A learned potential took the relaxation's first steps, and DFT finished it. No distortion of lower symmetry was looked for, except any that an order of spins or orbitals brings, so the crystal may be unstable against one.", "The values with spin–orbit coupling rest on a further run, with no atom moved. All the others leave it out.", "The hull is built from a list of measured and predicted phases of these elements, in the same method. Most of those were relaxed by a learned potential and then loosely by DFT, which in a few left the potential's cell as it was.", "In our tests the cohesive energies of 22 transition metals missed by 0.4 eV per atom on average, and a compound carries its elements' errors in proportion.", "The states at the Fermi level are averaged over about 0.1 eV.", "A label such as Mo1 counts that element's sites, in the structure's order.", "The formation energy is relative to hcp Mg, bcc Mo and trigonal Te.", "Our list of phases has no other structure of this formula, so none was compared."], "structure": {"cell": {"a": 17.92, "b": 4.55, "c": 9.359, "beta": 120.63}, "sites": [["Mg", "2a", 0, 0, 0], ["Mo", "4i", 0.1529, 0, 0.378], ["Mo", "4i", 0.2861, 0, 0.6871], ["Mo", "4i", 0.3125, 0, 0.4351], ["Te", "4i", 0.1192, 0, 0.6399], ["Te", "4i", 0.1783, 0, 0.0966], ["Te", "4i", 0.4641, 0, 0.7526]], "relaxed_in": "r²SCAN+rVV10", "before_relaxation": {"source": "a guess, made by putting other elements into another crystal's structure, and relaxing or resizing it with learned potentials", "space_group": "C2/m", "cell": {"a": 18.219, "b": 4.577, "c": 9.502, "beta": 121.33}, "sites": [["Mg", "2a", 0, 0, 0], ["Mo", "4i", 0.1536, 0, 0.3792], ["Mo", "4i", 0.286, 0, 0.6851], ["Mo", "4i", 0.3118, 0, 0.4362], ["Te", "4i", 0.1214, 0, 0.6377], ["Te", "4i", 0.1763, 0, 0.1008], ["Te", "4i", 0.4623, 0, 0.7545]]}}, "values": {"formation_energy_eV_per_atom": -0.359, "energy_above_hull_meV_per_atom": 0, "cohesive_energy_eV_per_atom": 4.42, "band_gap_eV": 0.0, "states_at_fermi_level_per_eV_per_atom": 0.16, "unenhanced_sommerfeld_coefficient_mJ_per_K2_per_mol_of_atoms": 0.37, "density_g_per_cm3": 6.91, "volume_Å3_per_atom": 25.26, "magnetic_order": "none", "formation_energy_with_spin_orbit_eV_per_atom": -0.35, "band_gap_with_spin_orbit_eV": 0.0, "states_at_fermi_level_with_spin_orbit_per_eV_per_atom": 0.15, "dimensions_of_bonding": 2, "is_polar": false, "nearest_neighbours_Å": {"Mo–Mo": 2.63, "Mo–Te": 2.79, "Mg–Te": 2.84}, "neighbours": {"Mg": "6 Te (2 at 2.84 and 4 at 3.07 Å) and 2 Mo at 3.19 Å [MgTe₆ octahedron, angles 84 to 96°]", "Mo1": "6 Mo at 2.63 to 2.74 Å, 4 Te (1 at 2.81, 1 at 2.89 and 2 at 2.91 Å) and 1 Mg at 3.19 Å", "Mo2 and Mo3": "6 Mo at 2.63 to 2.75 Å and 4 Te at 2.79 to 2.93 Å", "Te1": "4 Mo (1 at 2.79, 1 at 2.81 and 2 at 2.84 Å)", "Te2": "4 Mo (1 at 2.84 and 3 at 2.89 Å) and 1 Mg at 2.84 Å", "Te3": "4 Mo (1 at 2.83, 2 at 2.91 and 1 at 2.93 Å) and 2 Mg at 3.07 Å"}, "lowest_mixture_of_other_formulas": [{"formula": "Mo3Te4", "space_group": "R-3", "share_of_atoms": 0.673, "formation_energy_eV_per_atom": -0.291, "structure_is_from": "the Materials Project"}, {"formula": "Mo", "share_of_atoms": 0.173}, {"formula": "MgTe", "space_group": "P6_3mc", "share_of_atoms": 0.154, "formation_energy_eV_per_atom": -1.029, "structure_is_from": "the Materials Project"}], "energy_above_that_mixture_meV_per_atom": -4}, "notes_on_the_results": {"notes": ["Through its 6 Te, Mg shares faces with 2 Mo, edges with 2 Mg and 4 Mo, and corners with 10 Mo. Through its 4 Te, Mo1 shares a face with 1 Mg, edges with 4 Mo, and corners with 2 Mg and 4 Mo (Mo–Te–Mo 55 to 103°). Through its 4 Te, Mo2 shares edges with 2 Mg and 4 Mo, and corners with 4 Mo (Mo–Te–Mo 54 to 104°). Through its 4 Te, Mo3 shares edges with 4 Mo, and corners with 3 Mg and 4 Mo (Mo–Te–Mo 54 to 107°).", "The strongest bonds, judged by their lengths, form layers, and the shortest contact between those is Te–Te at 3.70 Å.", "The relaxed crystal is itself among the listed phases, one built by analogy with a form of AgMo₆Te₆.", "No lower state came from starting with parallel spins.", "It has no gap, as the valence and conduction bands overlap, by at least 0.25 eV.", "With spin–orbit coupling it has no gap, as the valence and conduction bands overlap by at least 0.23 eV. Without it there is none, as they overlap by at least 0.25 eV. The two overlaps come from different k-points, so a change in them needn't all be the coupling's."]}, "run_times": {"relaxation_and_ground_state": ["The learned potential PET-MAD, first guess at the structure, which DFT may not use (13 atoms): 14 s on 4 vCPUs (AMD EPYC).", "r²SCAN+rVV10 single point (13 atoms, 36 k-points, spin-polarised): 32 s on 4 vCPUs (AMD EPYC).", "r²SCAN+rVV10 single point, 3 runs (13 atoms, 108 k-points, light settings): from 7 s to 18 s (spin-polarised) on 16 vCPUs (AMD EPYC), summing to 40 s.", "r²SCAN+rVV10 relaxation, 2 runs (13 atoms): 20 s (288 k-points, 2 steps) and 25 s (120 k-points, 7 steps) on 16 vCPUs (AMD EPYC).", "r²SCAN+rVV10 single point with band energies, 2 runs (13 atoms, 135 k-points): 14 s (bands at 27 k-points) and 22 s (bands at 225 k-points) on 16 vCPUs (AMD EPYC).", "r²SCAN+rVV10 single point with density of states (13 atoms, 60 k-points, 480-point k-mesh for the density of states): 18 s on 16 vCPUs (AMD EPYC).", "r²SCAN+rVV10+SOC single point with density of states (13 atoms, 60 k-points, 480-point k-mesh for the density of states): 50 s on 16 vCPUs (AMD EPYC).", "r²SCAN+rVV10+SOC single point with band energies (13 atoms, 60 k-points, bands at 10 k-points): 20 s on 16 vCPUs (AMD EPYC).", "Together these used 59 vCPU-minutes."]}}